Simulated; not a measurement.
{"formula": "InP0.244Sb0.756", "space_group": "F-43m", "property": "random alloy", "of": {"alloy": "InP1-xSbx", "x": 0.756}, "method": {"name": "r²SCAN+rVV10 on a special quasirandom cell of 90 atoms, at 0 K and without the entropy of mixing; the gap is HSE06's without spin–orbit coupling, self-consistent on one k-point, plus what a dense mesh adds in the end members, and with degenerate band edges averaged", "program": "The DFT code, and icet 4.0 for the arrangement", "known_error": "In our tests on 14 alloys of tetrahedral semiconductors, the gap (with spin–orbit coupling, where that was calculated) was on average 0.2 eV narrower than the measured one (mostly at low temperature); and outside the nitrides the bowing was on average 0.1 eV off, and usually too small."}, "notes": ["The distances are means over each shared site's 4 nearest atoms.", "Our list of phases has no other structure of this formula, so none was compared."], "structure": {"cell": {"a": 6.361}, "sites": [["In", "4a", 0, 0, 0], [{"P": 0.244, "Sb": 0.756}, "4c", 0.25, 0.25, 0.25]], "relaxed_in": "r²SCAN+rVV10", "starting_structure": "one between the relaxed InP and InSb, both begun in the structure of InP, which is a measured one from the Crystallography Open Database"}, "values": {"band_gap_eV": 0.43, "band_gap_with_spin_orbit_eV": 0.24, "gap_type": "direct", "valence_top_at": "Γ", "conduction_bottom_at": "Γ", "bowing_at_this_x_eV": 1.05, "end_members_gaps_in_this_structure_eV": {"InP": 1.42, "InSb": 0.37}, "mixing_energy_meV_per_atom": 25.5, "interaction_parameter_eV_per_shared_site": 0.276, "formation_energy_eV_per_atom": -0.213, "density_g_per_cm3": 5.53, "volume_Å3_per_atom": 32.17, "volume_above_vegards_law_percent": -0.3, "mean_nearest_neighbour_distances_Å": {"In–P": 2.6, "In–Sb": 2.81}}, "ground_state": {"method": "r²SCAN+rVV10", "program": "dft", "energy_above_hull_meV_per_atom": 26}, "notes_on_the_results": {"notes": ["The gap with spin–orbit coupling is HSE06's, less the 0.19 eV that the coupling takes from r²SCAN+rVV10's gap in this cell.", "The structure is the supercell's average, in InP's symmetry, and the atoms lie up to 0.35 Å from its sites. A learned potential took the relaxation's first steps, and DFT finished it.", "The formation energy is relative to fcc In, rhombohedral Sb and black P (measured enthalpies start from red P or else from white P, which lies higher)."]}, "run_times": {"this_property": ["r²SCAN+rVV10 single point, 8 runs (2 atoms): from 2 s (9×9×9 k-mesh) to 20 s (360 k-points) on 4 vCPUs, summing to 50 s.", "r²SCAN+rVV10 relaxation, 2 runs (2 atoms, 4 steps): 5 s (6×6×6 k-mesh) and 20 s (11×11×11 k-mesh) on 4 vCPUs.", "r²SCAN+rVV10 relaxation (90 atoms, 2×2×2 k-mesh, 4 steps): 17 min on 16 vCPUs (AMD EPYC).", "r²SCAN+rVV10 single point with band energies, 7 runs (2 atoms): from 2 s (6×6×6 k-mesh, bands at 45 k-points) to 9 s (45 k-points, bands at 3 k-points) on 4 vCPUs, summing to 31 s.", "r²SCAN+rVV10 single point with band energies (90 atoms, 1 k-point, bands at 5 k-points): 7.1 min on 16 vCPUs (AMD EPYC).", "The learned potential PET-MAD, first guess at the structure, which DFT may not use (2 atoms): 13 s on 4 vCPUs (AMD EPYC).", "The learned potential PET-MAD, relaxations of the shaken end members, with the choice of their supercell (90 atoms): 76 s on 4 vCPUs (AMD EPYC).", "HSE06 single point with band energies, 4 runs (2 atoms, bands at 3 k-points): from 11 s (7×7×7 k-mesh) to 64 s (45 k-points) on 16 vCPUs, summing to 1.8 min.", "icet and the learned potential PET-MAD, search for a special quasirandom structure, and its relaxation to start DFT from (90 atoms): 54 s on 4 vCPUs (AMD EPYC).", "r²SCAN+rVV10+SOC single point with band energies, 2 runs (2 atoms, 45 k-points, bands at 3 k-points): 5 to 26 s each on 4 vCPUs.", "r²SCAN+rVV10+SOC single point with band energies (90 atoms, 1 k-point, bands at 1 k-point): 30 min on 32 vCPUs (AMD EPYC).", "HSE06 single point with unfolded bands (90 atoms, 1 k-point, bands at 2 k-points): 29 min on 32 vCPUs (AMD EPYC).", "Together these used 39 vCPU-hours.", "Its runs, timed or not, include those on its pure end members."]}}